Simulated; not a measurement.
{"formula": "ScMnAl5", "space_group": "P4/mmm", "property": "orbital make-up of the electronic states", "method": {"name": "r²SCAN, with Löwdin's projections of the states", "program": "our DFT code", "known_error": "In our tests on 61 crystals, our DFT code and VASP agreed within 0.05 eV on a centre and 1 point on a share nine times in ten, but another choice of orbitals often changes a share by 10 to 60% of itself, and typically moves a centre by 0.1 eV, or by 0.3 for an early metal's d and 0.7 for a metal's p."}, "notes": ["Our DFT code projects the states on free atoms' orbitals, made orthogonal by Löwdin's method, and our own script averages over energy, so counts and shares are approximate.", "A shell's centre is the mean energy of the middle 80% of its filled states, over all its element's atoms, and its marks are the means around their 10% and 90% points. Its count includes its share of the bonds, so a formally empty shell has one too.", "Energies are from the Fermi level, and states are counted down to −12 eV, or −17 for Sc 3d and Al 3p. A shell may have gaps between its marks, so its centre is a mean and needn't be a level. Weight in a distant band can pull a mark far out, and the centre too.", "Densities of states are of both spins, and are converged to about 5%, except beside narrow peaks and in dips. Those at the Fermi level are averaged over about 0.1 eV, so beside a steep edge they take in its tail.", "The rest of the states lies in shells that aren't named, such as most elements' outer s, or in no orbital, as between the atoms. Most metals' empty p shells aren't projected on, so their neighbours' counts and shares take in part of that weight.", "The d shell of Sc is wide enough to take in part of the neighbours' states, so its weight in the filled states and at the Fermi level can be too high.", "The remaining notes are on the crystal's structure and ground state.", "r²SCAN can give a metal moments that are too large, or that the real one lacks, and can choose the wrong order."], "caution": "The crystal's structure or ground state is in some doubt; see the notes after the results.", "structure": {"cell": {"a": 4.209, "c": 6.683}, "sites": [["Sc", "1a", 0, 0, 0], ["Mn", "1b", 0, 0, 0.5], ["Al", "1c", 0.5, 0.5, 0], ["Al", "4i", 0, 0.5, 0.2989]], "relaxed_in": "r²SCAN", "starting_structure": "a calculated one from the Alexandria database"}, "values": {"filled_shells": {"Sc 3d": {"electrons_per_atom": 2.2, "centre_eV": -2.07, "lower_mark_eV": -5.2, "upper_mark_eV": -0.5}, "Mn 3d": {"electrons_per_atom": 6.0, "centre_eV": -2.05, "lower_mark_eV": -3.7, "upper_mark_eV": -0.6}, "Al 3p": {"electrons_per_atom": 2.2, "centre_eV": -3.38, "lower_mark_eV": -7.2, "upper_mark_eV": -0.8}}, "states_at_the_fermi_level_per_eV_per_atom": 0.41, "mean_states_per_eV_per_atom_in_ranges_from_the_fermi_level": {"−1.5 to 0 eV": 0.52, "−0.3 to 0 eV": 0.37, "0 to 0.3 eV": 0.36, "0 to 1.5 eV": 0.42}, "shares_at_the_fermi_level_percent": {"Al 3p": 40, "Mn 3d": 33, "Sc 3d": 17, "the rest": 10}, "states_at_the_fermi_level_per_eV_per_atom_of_its_element": {"Sc 3d": 0.48, "Mn 3d": 0.94, "Al 3p": 0.23}}, "ground_state": {"method": "r²SCAN", "program": "our DFT code", "energy_above_hull_meV_per_atom": 64, "magnetic_order": "antiferromagnetic"}, "notes_on_the_results": {"notes": ["Within 1.5 eV of the Fermi level the density of states, per eV and atom and averaged over about 0.1 eV, is highest (0.90) at −0.75 eV. Within 1.5 eV of the Fermi level it is lowest (0.29) at +0.30 eV.", "The remaining notes are on the crystal's structure and ground state.", "Against the structure on which the magnetic orders were first compared, the lowest one's relaxation strains the crystal by up to 1.1%."]}, "run_times": {"this_property": ["Our DFT code, r²SCAN single point with density of states (14 atoms, 6×6×6 k-mesh, 1,210-point k-mesh for the density of states, spin-polarised): 36 s on 16 vCPUs (AMD EPYC)."]}}